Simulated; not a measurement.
{"formula": "Dy(SeO3)Cl", "space_group": "Pnma", "property": "electric field gradients and quadrupole couplings", "method": {"name": "r²SCAN", "program": "our DFT code", "known_error": "In our tests on 74 crystals, 83 quadrupole couplings of various elements lay typically 10% from the measured ones, and within 25% four times in five, though small ones can be far off."}, "notes": ["The gradients are for atoms at rest. Vzz is the tensor's principal value of largest size. A coupling is the size of eQVzz/h, for the isotope's tabulated quadrupole moment Q (Stone, IAEA, INDC(NDS)-0833, 2021). A site's number counts its element's sites in the structure's order.", "Any hyperfine field from the 4f moments of Dy is left out.", "The remaining notes are on the crystal's structure and ground state.", "Dy is calculated as trivalent, with its 4f electrons held in the core, so their moment and levels are left out. Its PAW file is pslibrary's, regenerated with an added f projector that was set by agreement with VASP.", "The gap in r²SCAN is usually too narrow, but the 4f levels that are left out, above all Pr's and Tb's, can really lie inside a wide gap, and make the real one narrower still."], "values": {"sites": {"Dy": {"Vzz_1e21_V_per_m2": null}, "Se": {"Vzz_1e21_V_per_m2": -36.1, "asymmetry": 0.17}, "Cl": {"Vzz_1e21_V_per_m2": 5.31, "asymmetry": 0.33, "Vzz_axis": "at 18° to its shortest bond (to Dy)", "isotope": "35Cl", "quadrupole_coupling_size_MHz": 10.5, "highest_NQR_line_MHz": 5.34}, "O1": {"Vzz_1e21_V_per_m2": 13.1, "asymmetry": 0.16, "isotope": "17O", "quadrupole_coupling_size_MHz": 8.13, "highest_NQR_line_MHz": 2.43}, "O2": {"Vzz_1e21_V_per_m2": 13.3, "asymmetry": 0.1, "isotope": "17O", "quadrupole_coupling_size_MHz": 8.21, "highest_NQR_line_MHz": 2.46}}}, "structure": {"cell": {"a": 7.286, "b": 6.938, "c": 8.79}, "sites": [["Dy", "4c", 0.1035, 0.25, 0.0385], ["Se", "4c", 0.2113, 0.25, 0.6323], ["Cl", "4c", 0.436, 0.25, 0.1846], ["O", "4c", 0.2504, 0.25, 0.8198], ["O", "8d", 0.1407, 0.573, 0.0691]], "relaxed_in": "r²SCAN", "starting_structure": "a calculated one from the Materials Project"}, "ground_state": {"method": "r²SCAN", "program": "our DFT code", "energy_above_hull_meV_per_atom": 0, "magnetic_order_without_4f_moments": "none"}, "notes_on_the_results": {"notes": ["In 10²¹ V/m², Vzz comes out as −12.3 (asymmetry 0.39) at Dy. That isn't given as a value, since the 4f electrons are frozen as a round shell, which leaves out their own gradient.", "By Löwdin's projections, Cl's p orbital along the axis of Vzz holds 1.77 electrons, and the two across it 1.89 each on average. These counts move charge from anions to cations, so they compare only between sites with like neighbours, and to about 0.03 electron. In our tests an imbalance of under 0.2 electron followed the gradient poorly."]}, "run_times": {"this_property": ["Our DFT code, r²SCAN single point with electric field gradients (24 atoms, 96 k-points): 17 s on 16 vCPUs (Intel Xeon).", "Our DFT code, r²SCAN single point (24 atoms, 96 k-points): 16 s on 16 vCPUs (AMD EPYC).", "Together these used 8.8 vCPU-minutes."]}}